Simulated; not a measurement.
{"formula": "C14H22CoN4O12", "space_group": "P-1", "property": "effective masses", "method": {"name": "r²SCAN+rVV10 without spin–orbit coupling or phonons, as the bare bands' conductivity masses, averaged over each edge's carriers at 300 K", "program": "The DFT code and BoltzTraP2 26.3.1"}, "notes": ["A carrier's mass is the harmonic mean over directions.", "The distance to the next band is the least at one k-point, among the states within 0.1 eV of the edge.", "A density-of-states mass is that of one band with both spins which would hold as many carriers.", "The moments are held in their order, which a real crystal may have lost at 300 K. Another order, even of nearly the same energy, can halve or double a heavy mass.", "Values are capped at 50 mₑ. A heavier mass is only rough, and the interpolation's noise can make it far too light.", "Coordinates of k are in the reciprocal axes of the conventional cell.", "The remaining notes are on the crystal's structure and ground state.", "Without a U, the gap in r²SCAN+rVV10 of a compound with moments on an open d shell can be several times too narrow.", "r²SCAN+rVV10 can choose the wrong magnetic order, or give one to a crystal that really has none."], "caution": "Some of these results are doubtful; see the notes after them.", "values": {"electron_mass_mₑ": "over 50", "electron_masses_by_direction_mₑ": {"at 3° from a": "over 50", "at 14° from b": "over 50", "at 3° from the normal to the ab plane": "over 50"}, "electron_density_of_states_mass_mₑ": 15, "effective_density_of_conduction_states_at_300_K_per_cm3": 1.4e+21, "conduction_bottom_at": "zone-boundary point k = (0, 0.5, 0.5)", "distance_to_the_next_conduction_band_of_its_spin_eV": 0.06, "distance_to_the_conduction_bottom_of_the_other_spin_eV": 0.07, "hole_mass_mₑ": "over 50", "hole_masses_by_direction_mₑ": {"at 12° from [1−10]": 36, "at 15° from a": "over 50", "at 3° from the normal to the ab plane": "over 50"}, "hole_density_of_states_mass_mₑ": 13, "effective_density_of_valence_states_at_300_K_per_cm3": 1.2e+21, "valence_top_at": "zone-boundary point k = (0, 0.5, 0)", "distance_to_the_next_valence_band_of_its_spin_eV": 0.11, "distance_to_the_valence_top_of_the_other_spin_eV": 0.42}, "structure": {"cell": {"a": 6.802, "b": 8.727, "c": 9.071, "alpha": 65.7, "beta": 87.14, "gamma": 72.75}, "sites": [["N", "2i", 0.1317, 0.8458, 0.874], ["N", "2i", 0.2734, 0.7005, 0.7276], ["H", "2i", 0.0298, 0.123, 0.5717], ["H", "2i", 0.2106, 0.0064, 0.4792], ["H", "2i", 0.2087, 0.6773, 0.3752], ["H", "2i", 0.2376, 0.3733, 0.1679], ["H", "2i", 0.3199, 0.0831, 0.079], ["H", "2i", 0.3142, 0.6761, 0.6255], ["H", "2i", 0.311, 0.1401, 0.7229], ["H", "2i", 0.3385, 0.2311, 0.5123], ["H", "2i", 0.4012, 0.8777, 0.1066], ["H", "2i", 0.4443, 0.6342, 0.3884], ["H", "2i", 0.4992, 0.017, 0.6395], ["Co", "1a", 0, 0, 0], ["C", "2i", 0.1293, 0.6156, 0.1376], ["C", "2i", 0.1765, 0.669, 0.9687], ["C", "2i", 0.1843, 0.0304, 0.5887], ["C", "2i", 0.1915, 0.8618, 0.7282], ["C", "2i", 0.2666, 0.5754, 0.8786], ["C", "2i", 0.3439, 0.1094, 0.6177], ["C", "2i", 0.3512, 0.3845, 0.924], ["O", "2i", 0.0499, 0.7326, 0.1861], ["O", "2i", 0.1716, 0.4492, 0.2333], ["O", "2i", 0.2845, 0.9877, 0.0667], ["O", "2i", 0.3285, 0.283, 0.069], ["O", "2i", 0.3239, 0.6572, 0.447], ["O", "2i", 0.4406, 0.3331, 0.8221]], "relaxed_in": "r²SCAN+rVV10", "starting_structure": "a measured one from the Crystallography Open Database"}, "ground_state": {"method": "r²SCAN+rVV10", "program": "dft", "energy_above_hull_meV_per_atom": 113, "magnetic_order": "ferromagnetic", "kind_of_order_is_decided_in_this_method": false}, "notes_on_the_results": {"notes": ["The conduction band comes within 0.02 eV of its bottom at the zone-boundary point k = (0, 0.5, 0) too.", "Electrons, whose edge lies at the zone-boundary point k = (0, 0.5, 0.5): 69 mₑ at 3° from a, 190 at 14° from b and 1700 at 3° from the normal to the ab plane, with a harmonic mean of 150. Their band comes within 0.02 eV of that edge at the zone-boundary point k = (0, 0.5, 0), where the gap counts as direct. Their density-of-states mass, that of one band with both spins which would hold as many carriers as all their valleys do, is 14.6 mₑ. At the edge's own wavevector, the next band of its spin lies 0.13 eV higher. Among the states within 0.1 eV of the edge, that vertical distance falls to about 0.06 eV. The other spin's edge lies about 0.07 eV higher.", "Holes, whose edge lies at the zone-boundary point k = (0, 0.5, 0): 36.2 mₑ at 12° from [1−10], 230 at 15° from a and 1000 at 3° from the normal to the ab plane, with a harmonic mean of 91. Their density-of-states mass, that of one band with both spins which would hold as many carriers as all their valleys do, is 13.0 mₑ. At the edge's own wavevector, the next band of its spin lies 0.16 eV lower. Among the states within 0.1 eV of the edge, that vertical distance falls to about 0.11 eV. The other spin's edge lies about 0.42 eV lower.", "HSE06 puts the conduction bottom at zone-boundary point k = (0.5, 0, −0.5), so the electrons' masses may differ from these.", "The gap of these bands, 2.05 eV, is well under HSE06's, 3.95, but HSE06 can overstate the gaps of such compounds, so either may be the nearer.", "The remaining notes are on the crystal's structure and ground state.", "Its volume ends 8% smaller than in the measured structure from which it began. The calculation leaves out thermal and zero-point expansion.", "The magnetic order is undecided, since the lowest states are too close to rank with confidence."], "on_the_method": {"known_error": "We have no test on magnets or on crystals of molecules or on bands as narrow as its electrons' and holes', whose masses depend strongly on the functional, and whose real carriers often hop as small polarons."}}, "run_times": {"this_property": ["r²SCAN+rVV10 single point with band energies, 4 runs (53 atoms, 96 k-points, spin-polarised): from 35 s (bands at 54 k-points) to 3.3 min (bands at 320 k-points) on 16 vCPUs, summing to 6.6 min.", "BoltzTraP2, band interpolation and Boltzmann transport (53 atoms, 8 bands, 75 irreducible k-points): 3 s on 4 vCPUs (Intel Xeon).", "Together these used 1.8 vCPU-hours."]}}